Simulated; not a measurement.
{"formula": "Ti(SeO3)2", "space_group": "P2_1/c", "property": "point defect", "of": {"defect": "Ga on Ti's site"}, "method": {"name": "HSE06 supercell at one k-point, with the atoms held where r²SCAN left them after a search in PBEsol, and corrected for its size", "program": "VASP 6.6.1, with our DFT code for the band gap and the permittivities, and pydefect 0.10.1 for the correction", "known_error": "Only two deep acceptors' levels were checked, which were 0.06 and 0.13 eV deeper than measured; it binds localised holes less deeply than our study in r²SCAN, by up to 2 eV in the widest gaps."}, "notes": ["Charges from +1 to −1 were calculated, in a supercell of 54 atoms whose images lie 9.6 Å apart. There, at one mean-value k-point, away from Γ, VASP relaxed eight defect structures with PBEsol, and then, with r²SCAN, the best at each charge that the defect held. A relaxation stops, often at its first step in the second functional, once it is predicted to gain under 4 meV more in the first or 8 meV in the second, and that gain is counted. One that runs out of steps may have up to 50 meV left. The size correction (after Kumagai and Oba) uses a static permittivity of 20 to 33 by axis.", "This Ga has no valence electron left to give once the defect's charge is −1, so at +1 the further holes are on the host's atoms, some of which may have formed a new bond. Only the nearest neighbours are listed, so longer bonds may be left out.", "In such a compound of Ti, HSE06's gap may be too wide as well as too narrow, and the levels' depths err with it.", "The remaining notes are on the crystal's structure and ground state.", "The gap in r²SCAN is typically 20 to 30% too narrow, by our tests."], "caution": "Some of these results are doubtful; see the notes after them.", "structure": {"cell": {"a": 4.772, "b": 8.333, "c": 6.846, "beta": 110.92}, "sites": [["Ti", "2a", 0, 0, 0], ["Se", "4e", 0.3655, 0.1419, 0.6786], ["O", "4e", 0.1003, 0.053, 0.7526], ["O", "4e", 0.26, 0.1615, 0.1715], ["O", "4e", 0.3342, 0.6538, 0.5931]], "relaxed_in": "r²SCAN", "starting_structure": "a measured one from the Crystallography Open Database"}, "values": {"host_band_gap_eV": 4.03, "stable_charges": null, "transition_levels": [{"charges": "+1/-1", "above_valence_band_eV": null, "below_conduction_band_eV": null}]}, "ground_state": {"method": "r²SCAN", "program": "our DFT code", "energy_above_hull_meV_per_atom": 0, "magnetic_order": "none"}, "notes_on_the_results": {"notes": ["VASP then ran HSE06 on three of the defect's structures and on the perfect cell, with the atoms held. Those are the states that were stable in r²SCAN or might become so, and the hybrid hasn't tested any other charge. The valence-band top is the perfect cell's highest level, moved by r²SCAN's step from its k-point to the true top, and the gap of 4.0 eV is HSE06's by our DFT code.", "As the Fermi level rises through the gap, the defect's charge seems to go from +1 to −1. (+1/−1) isn't settled: at a charge of 0, the study in r²SCAN, with self-interaction taken out, traps its hole, and the hybrid binds it less than that study does, and by under 0.6 eV if at all, on a structure from that study. Whatever that state's energy, the charges +1 and −1 cross 0.55 eV above the valence-band top and 3.47 eV below the conduction-band bottom, so the acceptor level is at least that deep. The charge of +1 may not be stable at all, since the state at a charge of 0 may lie lower.", "Counting from the valence-band top, the study from r²SCAN's energies, in the same gap, has (+1/0) unsettled at 0.08 eV; (0/−1) at 0.90 eV. That study's energy at a charge of 0 isn't plain r²SCAN's, whose self-interaction tends to spread a carrier. The trapped hole's energy is taken from its orbital, as calculated in the same structure without that carrier.", "At a charge of −1, it has 6 O at 1.95 to 2.00 Å, where Ti had 6 O at 1.92 to 1.97 Å. At a charge of +1, it has 6 O at 1.87 to 2.18 Å, where Ti had 6 O at 1.92 to 1.97 Å, and lies 0.4 Å off the site, and one O atom has moved 1.0 Å off its site.", "At a charge of +1, HSE06 leaves a force of 1.2 eV/Å, net of any in the perfect cell, on an atom, so that state might gain up to some tenths of an eV by relaxing. With self-interaction taken out, the study in r²SCAN traps a hole 0.90 eV from the valence-band top, at a charge of 0. Methods can differ by half an eV or more on such a carrier, even on one structure.", "These further numbers aren't settled. A state at a charge of 0 isn't counted, since a carrier is bound less than in r²SCAN with its self-interaction taken out. If it is counted, then by HSE06's own states, at +1, 0 and −1, the metastable (0/−1) lies 0.47 eV above the valence-band top."]}, "run_times": {"this_property": ["Our DFT code, r²SCAN single point (18 atoms, 40 k-points): 12 s on 4 vCPUs (AMD EPYC).", "Our DFT code, HSE06 single point with band energies (18 atoms, 40 k-points, bands at 5 k-points): 81 s on 16 vCPUs (AMD EPYC).", "Our DFT code, r²SCAN single point with band energies (18 atoms, 90 k-points, bands at 4 k-points): 23 s on 4 vCPUs (Intel Xeon).", "Our DFT code, r²SCAN DFPT Γ-point phonons, permittivity and Born charges with their ground state (18 atoms, 60 k-points, further k-points of its own for the field's response): 32 s on 16 vCPUs (AMD EPYC).", "pydefect, finite-size charge corrections, 16 runs: 2 to 3 s each on 4 vCPUs, summing to 37 s.", "Its runs, timed or not, include those on the perfect crystal, and the semilocal search for the defect's structures."]}}